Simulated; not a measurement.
{"formula": "Li8NbO6", "space_group": "P-1", "property": "magnetic ground state among collinear orders", "method": {"name": "r²SCAN", "program": "dft", "known_error": "On insulators without a U in our tests, it told rightly whether a magnet has a net moment or is an antiferromagnet in 124 of 135, missed measured ordered moments by 0.4 μB on average, and gave an order to 9 of 22 that really have none. Its competing phases and elements may have used one too. Put on one zero, their energies agreed within 0.13 meV per atom in nine of ten, but about one magnetic run in fifty ended in another state."}, "notes": ["The moments are spins alone, and a site's is that within a sphere whose radius is about 0.4 of its atom's shortest bond. That holds only a third to three quarters of a 4d or 5d ion's spin."], "caution": "Some of these results are doubtful; see the notes after them.", "values": {"magnetic_order": "antiferromagnetic", "kind_of_order_is_decided_in_this_method": true, "net_moment_μB_per_formula_unit": 0.0, "site_moments_μB": {"Nb": [0.45, -0.45]}, "list_of_orders": [{"order": "the ground state's order (spins opposed in none of the Nb–Nb pairs at 5.33 Å, all at 5.45 Å and none at 5.92 Å)", "energy_meV_per_magnetic_atom": -4.4}, {"order": "spins opposed in none of the Nb–Nb pairs at 5.33 Å, all at 5.45 Å and all at 5.92 Å", "energy_meV_per_magnetic_atom": -3.7}, {"order": "spins opposed in all of the Nb–Nb pairs at 5.33 Å, none at 5.45 Å and all at 5.92 Å", "energy_meV_per_magnetic_atom": -2.3}, {"order": "spins opposed in all of the Nb–Nb pairs at 5.33 Å, all at 5.45 Å and all at 5.92 Å", "energy_meV_per_magnetic_atom": -2.0}, {"order": "parallel spins", "energy_meV_per_magnetic_atom": 0}]}, "structure": {"cell": {"a": 5.332, "b": 5.453, "c": 5.923, "alpha": 91.19, "beta": 115.77, "gamma": 118.99}, "sites": [["Li", "2i", 0.1283, 0.2356, 0.637], ["Li", "2i", 0.263, 0.496, 0.3671], ["Li", "2i", 0.2999, 0.6317, 0.9748], ["Li", "2i", 0.4117, 0.8973, 0.6461], ["Nb", "1a", 0, 0, 0], ["O", "2i", 0.1298, 0.9057, 0.754], ["O", "2i", 0.1564, 0.7628, 0.2437], ["O", "2i", 0.4812, 0.3912, 0.2403]], "relaxed_in": "r²SCAN", "starting_structure": "a calculated one from the Materials Project"}, "ground_state": {"method": "r²SCAN", "program": "dft", "energy_above_hull_meV_per_atom": 57}, "notes_on_the_results": {"notes": ["By their coarse meshes of k-points, the list's energies can be several meV off.", "Spins are parallel out to 5.33 Å, and opposed in all of the Nb–Nb pairs at 5.45 Å and in all at 5.48 Å. The spins form alternating (010) layers, 4.6 Å apart.", "This is the lowest state found from nine collinear starts. The list's distances and energies, per Nb, are from rougher runs with fewer k-points, on the structure relaxed from parallel spins. With the full k-points, and relaxed only where that promised a gain, this state lies 4.4 meV per Nb below parallel spins. Relaxing this order promised next to no gain, so its structure is the one to which the parallel start relaxed. The list leaves out further states, from −1.4 up.", "Without a U, the gap in r²SCAN of a compound with moments on an open d shell can be several times too narrow."]}}